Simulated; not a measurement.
{"formula": "BiTaO4", "space_group": "Pnna", "property": "the electronic and static permittivities, Born charges and optical vibrations at Γ", "method": {"name": "the dielectric response, starting from the crystal as relaxed in r²SCAN+D3", "program": "our DFT code", "run_in": "r²SCAN+D3", "as_run": ["Our DFT code calculated the response to a field and the vibrations at Γ by perturbation theory in r²SCAN+D3, for the relaxed crystal."], "by_quantity": ["birefringence: r²SCAN+D3, of the electrons alone, at long wavelengths; in size", "refractive index: r²SCAN+D3, of the electrons alone, at long wavelengths"], "in_general": "Perturbation theory gives the electronic permittivity and, except in most magnets, the Born charges. Where it can't take the ground state's functional, another stands in. Harmonic vibrations give the ions' part. Against measurements, r²SCAN's electronic permittivity was typically 5% off (HSE06's 2%), at worst 31% high or 66% low, and the top frequency 3%. Across 120 crystals, r²SCAN's static permittivity was typically 4% off below 20, and 21% above. Our DFT code gives the electrons' response and force constants. A repeat uses VASP. Our own scripts take slopes where runs give only forces or Berry phases, impose symmetry and sum rules, find the modes, and apply Gonze and Lee's formulas."}, "notes": ["Our DFT code calculated the response to a field and the vibrations at Γ by perturbation theory in r²SCAN+D3, for the relaxed crystal."], "caution": "Some of these results are doubtful; see the notes after them.", "structure": {"cell": {"a": 5.639, "b": 11.75, "c": 4.963}, "sites": [["Bi", "4c", 0.25, 0, 0.2241], ["Ta", "4d", 0.6376, 0.25, 0.25], ["O", "8e", 0.0851, 0.0978, 0.9138], ["O", "8e", 0.1411, 0.6947, 0.0056]], "relaxed_in": "r²SCAN+D3", "starting_structure": "a measured one from the Crystallography Open Database"}, "values": {"electronic_permittivity": 5.39, "static_permittivity": null, "refractive_index": 2.323, "birefringence": 0.07, "lowest_optical_vibration_at_Γ_in_cm⁻¹": 21, "highest_vibration_at_Γ_without_the_longitudinal_shift_in_cm⁻¹": 908, "highest_vibration_at_Γ_with_the_longitudinal_shift_in_cm⁻¹": 908}, "notes_on_the_results": {"notes": ["Electronic permittivity ε∞, with the ions held: 5.39 along a, 5.56 along b and 5.23 along c, with a mean of 5.39. Well below the gap and above the vibrations, the mean gives a refractive index of 2.323, and the birefringence is 0.070.", "Born charges in e, as means over directions: Bi +4.42 (principal values +3.90, +4.18 and +5.18), Ta +7.56, O1 −2.89 (principal values −4.68, −2.88 and −1.10), O2 −3.10 (principal values −5.56, −2.36 and −1.39).", "The static permittivity is too unsure to count as a result. A polar vibration, at 21 cm⁻¹, is too near zero to tell whether the crystal would distort, since for such a vibration a real frequency under 21 cm⁻¹ can't be told from an imaginary one. As calculated, the static permittivity would be 30.2 along a, 134 along b and 31.2 along c, with a mean of 65.1. The polar vibrations' mean frequency, weighted by what each adds and taken over inverse squares, is only roughly 35 cm⁻¹.", "Optical vibrations at Γ, without the longitudinal shift, run from 21 to 908 cm⁻¹, and number 69. The lowest one's kinetic energy is 62% Bi and 37% O, and the highest one's 99% O. With the field that a long polar wave brings, the polar vibrations reach 772 cm⁻¹ at most, so the highest frequency is still the 908 of one that isn't polar."], "on_the_method": {"caveats": ["The static permittivity is too unsure to count as a result. A polar vibration, at 21 cm⁻¹, is too near zero to tell whether the crystal would distort, since for such a vibration a real frequency under 21 cm⁻¹ can't be told from an imaginary one."]}}, "run_times": {"this_calculation": ["Our DFT code, r²SCAN+D3 DFPT Γ-point phonons, permittivity and Born charges with their ground state (24 atoms, 24 k-points, 6×6×6 k-mesh for the field's response in a reduced basis): 12 min on 16 vCPUs (Intel Xeon)."]}}